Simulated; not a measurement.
{"formula": "Hf2Pt3Au3", "space_group": "R32", "property": "relaxed structure and formation energy", "method": {"name": "r²SCAN", "program": "dft", "known_error": "On alloys and other crystals with few anions or none in our tests, it missed measured formation enthalpies by 0.05 eV per atom and volumes by 1.5% on average. Its competing phases and elements may have used any of our builds. Put on one zero, their energies agreed within 0.13 meV per atom in nine of ten, but about one magnetic run in fifty ended in another state."}, "notes": ["A learned potential took the relaxation's first steps, and DFT finished it. No distortion of lower symmetry was looked for, except any that an order of spins or orbitals brings, so the crystal may be unstable against one.", "The values with spin–orbit coupling rest on a further run, with no atom moved. All the others leave it out.", "The hull is built from a list of measured and predicted phases of these elements, in the same method. Most of those were relaxed by a learned potential and then loosely by DFT, which in a few left the potential's cell as it was.", "In our tests the cohesive energies of 22 transition metals missed by 0.4 eV per atom on average, and a compound carries its elements' errors in proportion.", "The states at the Fermi level are averaged over about 0.1 eV.", "The formation energy is relative to hcp Hf, fcc Pt and fcc Au.", "Our list of phases has no other structure of this formula, so none was compared."], "values": {"formation_energy_eV_per_atom": -0.764, "energy_above_hull_meV_per_atom": 79, "cohesive_energy_eV_per_atom": 5.77, "band_gap_eV": 0.0, "states_at_fermi_level_per_eV_per_atom": 0.41, "unenhanced_sommerfeld_coefficient_mJ_per_K2_per_mol_of_atoms": 0.96, "density_g_per_cm3": 18.24, "volume_Å3_per_atom": 17.44, "magnetic_order": "none", "formation_energy_with_spin_orbit_eV_per_atom": -0.758, "band_gap_with_spin_orbit_eV": 0.0, "states_at_fermi_level_with_spin_orbit_per_eV_per_atom": 0.4, "dimensions_of_bonding": 3, "is_polar": false, "nearest_neighbours_Å": {"Pt–Au": 2.62, "Hf–Pt": 2.88}, "neighbours": {"Hf": "6 Pt at 2.88 Å, 6 Au (3 at 2.94 and 3 at 3.02 Å) and 1 Hf at 3.63 Å", "Pt": "6 Au (2 at 2.62, 2 at 2.95 and 2 at 3.32 Å), 2 Pt at 2.81 Å and 4 Hf at 2.88 Å", "Au": "6 Pt (2 at 2.62, 2 at 2.95 and 2 at 3.32 Å, the nearest two 165° apart), 4 Hf (2 at 2.94 and 2 at 3.02 Å) and 4 Au (2 at 2.95 and 2 at 3.35 Å)"}, "lowest_mixture_of_other_formulas": [{"formula": "HfPt3", "space_group": "P6_3/mmc", "share_of_atoms": 0.4, "formation_energy_eV_per_atom": -1.15, "structure_is_from": "the Materials Project"}, {"formula": "HfAu4", "space_group": "Pnma", "share_of_atoms": 0.375, "formation_energy_eV_per_atom": -0.433, "structure_is_by_analogy": true}, {"formula": "HfPtAu", "space_group": "P4/nmm", "share_of_atoms": 0.225, "formation_energy_eV_per_atom": -0.979, "structure_is_from": "OQMD"}], "energy_above_that_mixture_meV_per_atom": 79}, "structure": {"cell": {"a": 7.65, "c": 8.261}, "sites": [["Hf", "6c", 0, 0, 0.2198], ["Pt", "9d", 0.2923, 0, 0], ["Au", "9e", 0.7474, 0, 0.5]], "relaxed_in": "r²SCAN", "before_relaxation": {"source": "a calculated one from the Alexandria database", "space_group": "R32", "cell": {"a": 7.7, "c": 8.329}, "sites": [["Hf", "6c", 0, 0, 0.2198], ["Pt", "9d", 0.2907, 0, 0], ["Au", "9e", 0.7475, 0, 0.5]]}}, "notes_on_the_results": {"notes": ["No lower state came from starting with parallel spins."]}, "run_times": {"relaxation_and_ground_state": ["The learned potential PET-MAD, first guess at the structure, which DFT may not use (8 atoms): 11 s on 4 vCPUs (AMD EPYC).", "r²SCAN single point, 5 runs (8 atoms): from 18 s (250 k-points, light settings) to 44 s (686 k-points) on 4 vCPUs (Intel Xeon), summing to 2.3 min.", "r²SCAN relaxation (8 atoms, 7×7×7 k-mesh, 6 steps): 13 s on 16 vCPUs (Intel Xeon).", "r²SCAN single point with band energies (8 atoms, 325 k-points, bands at 168 k-points): 18 s on 16 vCPUs (Intel Xeon).", "r²SCAN single point with density of states (8 atoms, 128 k-points, 1,024-point k-mesh for the density of states): 38 s on 4 vCPUs (Intel Xeon).", "r²SCAN+SOC single point with density of states (8 atoms, 128 k-points, 1,024-point k-mesh for the density of states): 45 s on 16 vCPUs (Intel Xeon).", "Together these used 33 vCPU-minutes."]}}